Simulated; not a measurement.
{"material": "ReB₂ on AlAs(110)", "family": "metallic compounds on III–V and II–VI semiconductors", "design": {"semiconductor": "AlAs", "face": "(110)", "contact": "ReB2"}, "name": "ReB₂ on AlAs(110)", "semiconductor": "AlAs", "semiconductor_face": "(110)", "contact": "ReB2", "contact_structure": "relaxed from COD 2310090", "contact_space_group": "P6_3/mmc", "spin": "none, so any magnetic order is left out", "terminating_element": null, "segregated_element": null, "method": "Periodic cells of alternating semiconductor and contact, each with two interfaces and its own orientation of the contact, which takes the strain. The learned potential PET-MAD chose each cell's endings and arrangement. Our DFT code then relaxed all but the semiconductor's middle in r²SCAN (PAW, 480 eV). A barrier joins r²SCAN's Fermi level to the bulk's HSE06 band edges through the electrostatic potential in that middle, with spin–orbit coupling in the valence edge. It and the interface energy are means of the cell's two interfaces. The interface energy is against the bulk semiconductor and the strained contact, whose strain energy is the learned potential's, at the chemical potentials given, which are in the middle of any range that is left free, and against the pure element for any added atoms. That with no reservoir has each cell at the potentials that favour it least, of those that the two crystals allow. A relaxation has settled once its forces are under 0.12 eV/Å and the next step promises under 0.03 eV, or once they are under 0.35 eV/Å and two steps have gained under 0.03 eV.", "check_against_measurements": {"summary": "This method failed its comparison with measurements on such contacts. Against 47 published barriers of cleanly laid contacts on III–V crystals, nearly all pure metals and two on an antimony-covered face, it was 0.30 eV off (root mean square), and 0.19 eV too low on average. The difference between two contacts on one crystal was 0.22 eV off, which is worse than the 0.17 eV of predicting none, though the difference between two semiconductors under one metal did beat that. These compounds, the ordered alloys and interface energies are unchecked. So these values are this method's, and aren't known to be a real contact's.", "properties": {}}, "notes": ["with one cell, the barrier is that of the arrangement found, and another search could give a different one", "arsenic's chemical potential is against its layers as r²SCAN relaxed them, which lie much further apart than in grey arsenic", "every interface is clean and at 0 K; the search lets the outer 3 to 4 Å of each crystal mix, which for a reactive metal can take up most or all of the contact, as that may be only 11 Å thick", "the search is short and can miss the lowest arrangement, and the barriers have no image lowering or band bending", "the k-mesh is shifted to leave out the zone's centre, so states at a band's very edge aren't sampled; a negative barrier means that the Fermi level lies in the band, and its size is rough", "VASP supplied the band edges' small steps from the k-mesh to the true extrema, and the spin–orbit shift"], "electron_barrier_eV": 0.49, "hole_barrier_eV": 1.5, "hse06_band_gap_eV": 1.99, "interface_energy_J_per_m2": 2.8, "interface_energy_with_no_reservoir_J_per_m2": 3.66, "values_are": "means over the cells", "cells_without_a_result": 0, "barrier_standard_error_eV": 0.14, "barrier_standard_error_is": "from the 0.14 eV by which such a contact's cells usually scatter", "chemical_potentials_against_the_elements_eV": {"Al": -0.63, "As": -0.63, "Re": -0.69, "B": -0.34}, "cells": [{"contact_face": "(0001)", "contact_strains_percent": [-0.2, -2.3], "area_angstrom2": 113.9, "formula": "Al70As72B128Re80", "electron_barrier_eV": 0.49, "hole_barrier_eV": 1.5, "interface_energy_J_per_m2": 2.8, "rough_electron_barriers_at_the_semiconductors_upper_and_lower_faces_from_the_field_in_its_middle_eV": [0.42, 0.56], "k_mesh": [6, 2, 1], "largest_force_eV_per_angstrom": 0.098, "relaxation_settled": true, "thickest_mixed_layer_angstrom": 0.0, "contact_atoms": 208, "contact_atoms_over_3.6_angstrom_from_the_semiconductors": 164, "structure_from_the_learned_potential": {"lattice_angstrom": [[0.0, 5.676, 0.0], [-20.069, 0.0, 0.0], [2.001, 2.578, 45.474]], "species": ["B", "B", "B", "B", "B", "B", "B", "B", "B", "B", "B", "B", "B", "B", "B", "B", "B", "B", "B", "B", "B", "B", "B", "B", "B", "B", "B", "B", "B", "B", "B", "B", "Re", "Re", "Re", "Re", "Re", "Re", "Re", "Re", "Re", "Re", "Re", "Re", "Re", "Re", "Re", "Re", "As", "As", "As", "As", "As", "As", "Al", "Al", "Al", "Al", "Al", "Al", "Al", "Al", "As", "As", "As", "Al", "Al", "As", "As", "As", "As", "As", "As", "As", "Al", "Al", "Al", "Al", "Al", "Al", "Al", "Al", "Al", "Al", "As", "As", "As", "As", "As", "Al", "As", "Al", "As", "Al", "As", "Al", "As", "Al", "As", "Al", "As", "Al", "As", "Al", "As", "Al", "As", "Al", "As", "Al", "As", "Al", "As", "Al", "As", "Al", "As", "Al", "As", "Al", "As", "Al", "As", "Al", "As", "Al", "As", "Al", "As", "Al", "As", "Al", "As", "Al", "As", "Al", "As", "Al", "As", "Al", "As", "Al", "As", "Al", "As", "Al", "As", "Al", "As", "Al", "As", "Al", "As", "Al", "As", "Al", "As", "Al", "As", "As", "As", "As", "As", "Al", "As", "Al", "Al", "Al", "Al", "Al", "Al", "As", "Al", "As", "Al", "As", "As", "As", "Al", "Al", "As", "Al", "As", "Al", "Al", "Al", "As", "As", "As", "As", "Re", "Re", "Re", "Re", "Re", "Re", "Re", "Re", "Re", "Re", "Re", "Re", "Re", "Re", "Re", "Re", "B", "B", "B", "B", "B", "B", "B", "B", "B", "B", "B", "B", "B", "B", "B", "B", "B", "B", "B", "B", "B", "B", "B", "B", "B", "B", "B", "B", "B", "B", "B", "B", "Re", "Re", "Re", "Re", "Re", "Re", "Re", "Re", "Re", "Re", "Re", "Re", "Re", "Re", "Re", "Re", "B", "B", "B", "B", "B", "B", "B", "B", "B", "B", "B", "B", "B", "B", "B", "B", "B", "B", "B", "B", "B", "B", "B", "B", "B", "B", "B", "B", "B", "B", "B", "B", "Re", "Re", "Re", "Re", "Re", "Re", "Re", "Re", "Re", "Re", "Re", "Re", "Re", "Re", "Re", "Re", "B", "B", "B", "B", "B", "B", "B", "B", "B", "B", "B", "B", "B", "B", "B", "B", "B", "B", "B", "B", "B", "B", "B", "B", "B", "B", "B", "B", "B", "B", "B", "B", "Re", "Re", "Re", "Re", "Re", "Re", "Re", "Re", "Re", "Re", "Re", "Re", "Re", "Re", "Re", "Re"], "cartesian_positions_angstrom": [[-9.5, 2.766, -18.472], [-14.535, 2.768, -18.472], [-1.983, 4.178, -18.475], [-12.015, 4.19, -18.467], [-17.028, 4.18, -18.466], [-7.002, 4.177, -18.462], [-7.007, 1.333, -18.459], [-1.983, 1.343, -18.463], [-17.028, 1.331, -18.46], [-19.536, 5.6, -18.461], [-4.492, 5.6, -18.459], [-9.51, 5.605, -18.456], [-14.521, 5.607, -18.452], [-4.497, 2.765, -18.448], [-12.016, 1.348, -18.445], [-19.534, 2.765, -18.446], [-10.347, 4.183, -17.766], [-12.879, 2.763, -17.761], [-7.839, 2.749, -17.746], [-17.876, 5.588, -17.745], [-15.368, 4.195, -17.741], [-0.316, 1.348, -17.736], [-2.825, 5.596, -17.742], [-5.351, 1.342, -17.734], [-10.358, 1.354, -17.731], [-17.869, 2.742, -17.734], [-2.824, 2.759, -17.735], [-0.311, 4.187, -17.734], [-7.86, 5.586, -17.729], [-5.335, 4.191, -17.727], [-15.372, 1.336, -17.728], [-12.844, 5.608, -17.719], [-11.995, 4.136, -16.327], [-1.982, 4.173, -16.33], [-14.507, 2.781, -16.317], [-9.507, 2.792, -16.315], [-4.469, 5.644, -16.297], [-19.545, 5.635, -16.297], [-17.022, 4.15, -16.293], [-6.996, 1.318, -16.282], [-17.032, 1.301, -16.284], [-6.991, 4.137, -16.284], [-9.555, 5.597, -16.277], [-14.462, 5.619, -16.269], [-2.016, 1.328, -16.266], [-12.023, 1.417, -16.221], [-4.511, 2.74, -16.217], [-19.529, 2.766, -16.208], [-17.721, 2.68, -14.386], [-6.321, 2.666, -14.356], [-0.398, 1.367, -14.301], [-10.163, 1.492, -14.273], [-3.585, 1.37, -14.251], [-13.91, 1.526, -14.233], [-7.92, 5.39, -14.25], [-16.096, 5.388, -14.244], [-0.528, 4.38, -14.238], [-3.436, 4.372, -14.232], [-12.117, 5.431, -14.154], [-2.019, 2.473, -12.139], [-10.016, 2.85, -12.1], [-14.06, 2.854, -12.059], [-12.036, 4.25, -12.021], [-8.08, 4.383, -12.0], [-15.993, 4.378, -11.99], [-18.018, 2.975, -11.946], [-6.044, 2.991, -11.927], [-0.101, 4.069, -11.881], [-3.898, 4.095, -11.865], [-18.036, 1.378, -10.082], [-6.043, 1.383, -10.076], [-10.057, 1.477, -10.063], [-14.02, 1.465, -10.043], [-2.001, 1.312, -10.002], [-12.035, 5.708, -10.022], [-20.065, 5.635, -10.02], [-4.011, 5.65, -10.003], [-8.087, 5.726, -9.972], [-15.995, 5.721, -9.966], [-18.055, 2.811, -8.039], [-6.027, 2.816, -8.036], [-2.003, 2.83, -8.036], [-10.046, 2.858, -8.01], [-14.032, 2.86, -8.004], [-12.038, 4.284, -8.034], [-8.031, 4.249, -8.029], [-16.051, 4.245, -8.025], [-20.05, 4.231, -8.022], [-4.027, 4.23, -8.019], [-12.041, 0.0, -6.021], [-14.048, 1.419, -6.021], [-8.028, 0.0, -6.021], [-10.034, 1.419, -6.021], [-4.014, 0.0, -6.021], [-6.021, 1.419, -6.021], [0.0, 0.0, -6.021], [-2.007, 1.419, -6.021], [-16.055, 0.0, -6.021], [-18.062, 1.419, -6.021], [-10.034, 2.838, -4.014], [-12.041, 4.257, -4.014], [-6.021, 2.838, -4.014], [-8.028, 4.257, -4.014], [-2.007, 2.838, -4.014], [-4.014, 4.257, -4.014], [-18.062, 2.838, -4.014], [0.0, 4.257, -4.014], [-14.048, 2.838, -4.014], [-16.055, 4.257, -4.014], [-8.028, 0.0, -2.007], [-10.034, 1.419, -2.007], [-4.014, 0.0, -2.007], [-6.021, 1.419, -2.007], [0.0, 0.0, -2.007], [-2.007, 1.419, -2.007], [-16.055, 0.0, -2.007], [-18.062, 1.419, -2.007], [-12.041, 0.0, -2.007], [-14.048, 1.419, -2.007], [-6.021, 2.838, 0.0], [-8.028, 4.257, 0.0], [-2.007, 2.838, 0.0], [-4.014, 4.257, 0.0], [-18.062, 2.838, 0.0], [0.0, 4.257, 0.0], [-14.048, 2.838, 0.0], [-16.055, 4.257, 0.0], [-10.034, 2.838, 0.0], [-12.041, 4.257, 0.0], [-4.014, 0.0, 2.007], [-6.021, 1.419, 2.007], [0.0, 0.0, 2.007], [-2.007, 1.419, 2.007], [-16.055, 0.0, 2.007], [-18.062, 1.419, 2.007], [-12.041, 0.0, 2.007], [-14.048, 1.419, 2.007], [-8.028, 0.0, 2.007], [-10.034, 1.419, 2.007], [-2.007, 2.838, 4.014], [-4.014, 4.257, 4.014], [-18.062, 2.838, 4.014], [0.0, 4.257, 4.014], [-14.048, 2.838, 4.014], [-16.055, 4.257, 4.014], [-10.034, 2.838, 4.014], [-12.041, 4.257, 4.014], [-6.021, 2.838, 4.014], [-8.028, 4.257, 4.014], [0.0, 0.0, 6.021], [-2.007, 1.419, 6.021], [-16.055, 0.0, 6.021], [-18.062, 1.419, 6.021], [-12.041, 0.0, 6.021], [-14.048, 1.419, 6.021], [-8.028, 0.0, 6.021], [-10.034, 1.419, 6.021], [-4.014, 0.0, 6.021], [-6.021, 1.419, 6.021], [-0.017, 4.201, 7.997], [-16.018, 4.188, 8.044], [-12.01, 4.246, 8.048], [-8.044, 4.262, 8.061], [-2.055, 2.917, 7.931], [-4.038, 4.324, 8.091], [-6.046, 2.884, 7.989], [-13.985, 2.835, 7.987], [-10.021, 2.808, 8.027], [-18.061, 2.828, 8.031], [-0.151, 5.671, 9.9], [-15.991, 5.699, 9.946], [-18.109, 1.212, 9.875], [-4.005, 5.881, 10.016], [-1.977, 1.622, 9.966], [-12.047, 5.582, 10.092], [-13.988, 1.442, 9.99], [-6.079, 1.492, 10.003], [-10.023, 1.292, 10.006], [-7.994, 5.585, 10.125], [-10.086, 2.388, 12.167], [-11.894, 4.155, 12.236], [-1.147, 2.321, 12.234], [-8.155, 4.125, 12.267], [-14.1, 2.395, 12.253], [-5.867, 2.421, 12.258], [-18.36, 1.249, 12.267], [-18.287, 3.88, 12.293], [-0.9, 5.182, 12.318], [-4.278, 5.247, 12.359], [-15.662, 5.286, 12.372], [-17.496, 5.34, 14.216], [-10.011, 4.027, 14.238], [-2.545, 5.322, 14.234], [-20.055, 3.874, 14.225], [-0.02, 1.032, 14.226], [-12.449, 2.543, 14.277], [-7.554, 2.518, 14.279], [-4.993, 1.054, 14.287], [-14.996, 1.069, 14.3], [-15.018, 3.902, 14.302], [-4.99, 3.898, 14.31], [-17.488, 2.531, 14.301], [-7.51, 5.388, 14.333], [-12.493, 5.383, 14.332], [-9.991, 1.07, 14.337], [-2.594, 2.481, 14.331], [-0.845, 2.473, 15.705], [-18.387, 1.084, 15.706], [-0.84, 5.31, 15.709], [-10.837, 2.533, 15.732], [-5.861, 2.494, 15.739], [-13.361, 3.933, 15.736], [-18.382, 3.918, 15.717], [-8.356, 3.947, 15.743], [-13.356, 1.118, 15.751], [-15.86, 5.335, 15.742], [-5.844, 5.335, 15.761], [-3.35, 1.052, 15.754], [-15.859, 2.501, 15.756], [-3.354, 3.923, 15.757], [-10.87, 5.364, 15.774], [-8.346, 1.103, 15.777], [-20.052, 1.064, 16.428], [-20.053, 3.902, 16.431], [-17.537, 5.339, 16.437], [-2.497, 5.326, 16.447], [-10.011, 3.943, 16.456], [-12.512, 2.525, 16.46], [-7.51, 2.52, 16.462], [-5.009, 1.078, 16.469], [-17.536, 2.497, 16.455], [-2.488, 2.488, 16.461], [-15.02, 3.92, 16.468], [-15.018, 1.09, 16.471], [-5.013, 3.916, 16.477], [-10.01, 1.108, 16.477], [-7.502, 5.355, 16.484], [-12.525, 5.361, 16.481], [-5.846, 2.502, 17.996], [-5.84, 5.341, 18.0], [-3.333, 1.074, 17.989], [-0.823, 2.49, 17.97], [-3.333, 3.917, 17.991], [-0.823, 5.329, 17.962], [-18.384, 1.078, 17.968], [-15.869, 2.504, 17.997], [-18.383, 3.919, 17.966], [-15.872, 5.342, 17.98], [-13.36, 1.1, 17.998], [-10.851, 2.52, 17.984], [-13.36, 3.931, 17.991], [-10.855, 5.352, 17.997], [-8.348, 1.098, 18.004], [-8.349, 3.934, 17.985], [-7.508, 2.51, 19.512], [-7.507, 5.348, 19.512], [-4.998, 1.083, 19.51], [-2.489, 2.497, 19.5], [-4.998, 3.921, 19.51], [-2.49, 5.335, 19.5], [-20.051, 1.077, 19.489], [-17.543, 2.5, 19.495], [-20.051, 3.915, 19.489], [-17.543, 5.339, 19.493], [-15.032, 1.087, 19.506], [-12.522, 2.513, 19.509], [-15.032, 3.925, 19.505], [-12.524, 5.35, 19.51], [-10.016, 1.094, 19.511], [-10.015, 3.932, 19.509], [-5.844, 2.503, 20.224], [-5.844, 5.341, 20.226], [-3.334, 1.08, 20.218], [-0.826, 2.497, 20.207], [-3.334, 3.917, 20.219], [-0.826, 5.335, 20.205], [-18.389, 1.081, 20.206], [-15.88, 2.504, 20.22], [-18.389, 3.92, 20.206], [-15.88, 5.342, 20.214], [-13.37, 1.091, 20.224], [-10.861, 2.511, 20.221], [-13.37, 3.929, 20.222], [-10.861, 5.349, 20.225], [-8.353, 1.09, 20.228], [-8.353, 3.928, 20.222], [-7.511, 2.508, 21.744], [-7.511, 5.344, 21.744], [-5.001, 1.083, 21.743], [-2.492, 2.5, 21.738], [-5.001, 3.921, 21.743], [-2.492, 5.338, 21.738], [-20.054, 1.08, 21.73], [-17.548, 2.502, 21.734], [-20.054, 3.919, 21.731], [-17.547, 5.34, 21.734], [-15.038, 1.085, 21.74], [-12.527, 2.509, 21.743], [-15.038, 3.925, 21.74], [-12.529, 5.346, 21.743], [-10.021, 1.09, 21.744], [-10.019, 3.927, 21.744], [-5.844, 2.502, 23.258], [-5.843, 5.34, 23.258], [-3.335, 1.082, 23.259], [-0.826, 2.5, 23.252], [-3.335, 3.919, 23.259], [-0.827, 5.338, 23.253], [-18.388, 1.082, 23.253], [-15.881, 2.503, 23.253], [-18.388, 3.921, 23.255], [-15.88, 5.341, 23.259], [-13.371, 1.088, 23.256], [-10.862, 2.507, 23.263], [-13.371, 3.925, 23.259], [-10.863, 5.345, 23.259], [-8.353, 1.087, 23.257], [-8.353, 3.925, 23.263], [-7.508, 2.505, 23.973], [-7.505, 5.343, 23.973], [-4.997, 1.082, 23.972], [-2.488, 2.5, 23.972], [-4.997, 3.919, 23.973], [-2.489, 5.338, 23.972], [-20.049, 1.08, 23.967], [-17.542, 2.501, 23.968], [-20.05, 3.919, 23.968], [-17.541, 5.34, 23.971], [-15.033, 1.083, 23.97], [-12.523, 2.507, 23.974], [-15.032, 3.921, 23.971], [-12.525, 5.344, 23.972], [-10.016, 1.087, 23.974], [-10.016, 3.925, 23.976], [-5.845, 2.499, 25.487], [-5.837, 5.338, 25.489], [-3.33, 1.082, 25.496], [-0.823, 2.501, 25.484], [-3.332, 3.922, 25.499], [-0.826, 5.338, 25.491], [-18.379, 1.082, 25.491], [-15.873, 2.5, 25.483], [-18.38, 3.923, 25.497], [-15.873, 5.337, 25.499], [-13.365, 1.092, 25.485], [-10.853, 2.51, 25.503], [-13.363, 3.922, 25.494], [-10.859, 5.342, 25.491], [-8.348, 1.088, 25.484], [-8.35, 3.926, 25.504]]}, "structure_relaxed_in_r2scan": {"lattice_angstrom": [[0.0, 5.676, 0.0], [-20.069, 0.0, 0.0], [2.008, 2.589, 45.473]], "species": ["B", "B", "B", "B", "B", "B", "B", "B", "B", "B", "B", "B", "B", "B", "B", "B", "B", "B", "B", "B", "B", "B", "B", "B", "B", "B", "B", "B", "B", "B", "B", "B", "Re", "Re", "Re", "Re", "Re", "Re", "Re", "Re", "Re", "Re", "Re", "Re", "Re", "Re", "Re", "Re", "As", "As", "As", "As", "As", "As", "Al", "Al", "Al", "Al", "Al", "Al", "Al", "Al", "As", "As", "As", "Al", "Al", "As", "As", "As", "As", "As", "As", "As", "Al", "Al", "Al", "Al", "Al", "Al", "Al", "Al", "Al", "Al", "As", "As", "As", "As", "As", "Al", "As", "Al", "As", "Al", "As", "Al", "As", "Al", "As", "Al", "As", "Al", "As", "Al", "As", "Al", "As", "Al", "As", "Al", "As", "Al", "As", "Al", "As", "Al", "As", "Al", "As", "Al", "As", "Al", "As", "Al", "As", "Al", "As", "Al", "As", "Al", "As", "Al", "As", "Al", "As", "Al", "As", "Al", "As", "Al", "As", "Al", "As", "Al", "As", "Al", "As", "Al", "As", "Al", "As", "Al", "As", "Al", "As", "Al", "As", "Al", "As", "As", "As", "As", "As", "Al", "As", "Al", "Al", "Al", "Al", "Al", "Al", "As", "Al", "As", "Al", "As", "As", "As", "Al", "Al", "As", "Al", "As", "Al", "Al", "Al", "As", "As", "As", "As", "Re", "Re", "Re", "Re", "Re", "Re", "Re", "Re", "Re", "Re", "Re", "Re", "Re", "Re", "Re", "Re", "B", "B", "B", "B", "B", "B", "B", "B", "B", "B", "B", "B", "B", "B", "B", "B", "B", "B", "B", "B", "B", "B", "B", "B", "B", "B", "B", "B", "B", "B", "B", "B", "Re", "Re", "Re", "Re", "Re", "Re", "Re", "Re", "Re", "Re", "Re", "Re", "Re", "Re", "Re", "Re", "B", "B", "B", "B", "B", "B", "B", "B", "B", "B", "B", "B", "B", "B", "B", "B", "B", "B", "B", "B", "B", "B", "B", "B", "B", "B", "B", "B", "B", "B", "B", "B", "Re", "Re", "Re", "Re", "Re", "Re", "Re", "Re", "Re", "Re", "Re", "Re", "Re", "Re", "Re", "Re", "B", "B", "B", "B", "B", "B", "B", "B", "B", "B", "B", "B", "B", "B", "B", "B", "B", "B", "B", "B", "B", "B", "B", "B", "B", "B", "B", "B", "B", "B", "B", "B", "Re", "Re", "Re", "Re", "Re", "Re", "Re", "Re", "Re", "Re", "Re", "Re", "Re", "Re", "Re", "Re"], "cartesian_positions_angstrom": [[-9.495, 2.761, -18.471], [-14.543, 2.759, -18.472], [-1.98, 4.164, -18.487], [-12.007, 4.19, -18.454], [-17.027, 4.167, -18.476], [-6.997, 4.165, -18.481], [-7.007, 1.316, -18.478], [-1.987, 1.329, -18.492], [-17.03, 1.315, -18.468], [-19.536, 5.585, -18.478], [-4.492, 5.586, -18.475], [-9.498, 5.596, -18.458], [-14.521, 5.592, -18.452], [-4.492, 2.759, -18.464], [-12.01, 1.332, -18.449], [-19.54, 2.76, -18.46], [-10.339, 4.195, -17.762], [-12.899, 2.752, -17.763], [-7.849, 2.739, -17.756], [-17.879, 5.57, -17.753], [-15.377, 4.18, -17.741], [-0.317, 1.333, -17.754], [-2.832, 5.579, -17.758], [-5.352, 1.34, -17.745], [-10.344, 1.347, -17.731], [-17.878, 2.734, -17.738], [-2.826, 2.749, -17.744], [-0.316, 4.173, -17.737], [-7.853, 5.571, -17.738], [-5.338, 4.181, -17.741], [-15.377, 1.329, -17.726], [-12.855, 5.591, -17.708], [-11.971, 4.088, -16.308], [-1.983, 4.162, -16.323], [-14.488, 2.766, -16.326], [-9.514, 2.787, -16.32], [-4.49, 5.624, -16.324], [-19.547, 5.627, -16.328], [-17.033, 4.139, -16.301], [-7.002, 1.311, -16.295], [-17.033, 1.284, -16.292], [-6.994, 4.117, -16.299], [-9.527, 5.591, -16.285], [-14.488, 5.611, -16.279], [-2.01, 1.316, -16.307], [-12.03, 1.42, -16.202], [-4.51, 2.733, -16.203], [-19.549, 2.756, -16.178], [-17.718, 2.679, -14.37], [-6.343, 2.663, -14.347], [-0.469, 1.361, -14.294], [-10.165, 1.479, -14.252], [-3.522, 1.357, -14.278], [-13.927, 1.54, -14.208], [-7.83, 5.429, -14.264], [-16.195, 5.414, -14.252], [-0.495, 4.367, -14.239], [-3.497, 4.351, -14.25], [-12.156, 5.425, -14.173], [-1.992, 2.505, -12.124], [-10.028, 2.864, -12.132], [-14.062, 2.864, -12.058], [-12.046, 4.259, -12.048], [-8.081, 4.402, -12.012], [-15.998, 4.402, -11.99], [-18.011, 2.997, -11.935], [-6.058, 3.006, -11.919], [-0.091, 4.096, -11.87], [-3.902, 4.096, -11.874], [-18.038, 1.394, -10.067], [-6.041, 1.388, -10.068], [-10.055, 1.495, -10.066], [-14.024, 1.474, -10.029], [-2.003, 1.336, -9.988], [-12.033, 5.717, -10.048], [-20.071, 5.654, -10.012], [-4.002, 5.653, -10.014], [-8.089, 5.729, -9.983], [-16.0, 5.728, -9.966], [-18.056, 2.819, -8.043], [-6.027, 2.82, -8.046], [-2.006, 2.841, -8.041], [-10.049, 2.861, -8.023], [-14.028, 2.866, -8.011], [-12.036, 4.295, -8.036], [-8.032, 4.257, -8.022], [-16.051, 4.252, -8.014], [-20.051, 4.241, -8.01], [-4.03, 4.24, -8.012], [-12.041, 0.0, -6.021], [-14.048, 1.419, -6.021], [-8.028, 0.0, -6.021], [-10.034, 1.419, -6.021], [-4.014, 0.0, -6.021], [-6.021, 1.419, -6.021], [0.0, 0.0, -6.021], [-2.007, 1.419, -6.021], [-16.055, 0.0, -6.021], [-18.062, 1.419, -6.021], [-10.034, 2.838, -4.014], [-12.041, 4.257, -4.014], [-6.021, 2.838, -4.014], [-8.028, 4.257, -4.014], [-2.007, 2.838, -4.014], [-4.014, 4.257, -4.014], [-18.062, 2.838, -4.014], [0.0, 4.257, -4.014], [-14.048, 2.838, -4.014], [-16.055, 4.257, -4.014], [-8.028, 0.0, -2.007], [-10.034, 1.419, -2.007], [-4.014, 0.0, -2.007], [-6.021, 1.419, -2.007], [0.0, 0.0, -2.007], [-2.007, 1.419, -2.007], [-16.055, 0.0, -2.007], [-18.062, 1.419, -2.007], [-12.041, 0.0, -2.007], [-14.048, 1.419, -2.007], [-6.021, 2.838, 0.0], [-8.028, 4.257, 0.0], [-2.007, 2.838, 0.0], [-4.014, 4.257, 0.0], [-18.062, 2.838, 0.0], [0.0, 4.257, 0.0], [-14.048, 2.838, 0.0], [-16.055, 4.257, 0.0], [-10.034, 2.838, 0.0], [-12.041, 4.257, 0.0], [-4.014, 0.0, 2.007], [-6.021, 1.419, 2.007], [0.0, 0.0, 2.007], [-2.007, 1.419, 2.007], [-16.055, 0.0, 2.007], [-18.062, 1.419, 2.007], [-12.041, 0.0, 2.007], [-14.048, 1.419, 2.007], [-8.028, 0.0, 2.007], [-10.034, 1.419, 2.007], [-2.007, 2.838, 4.014], [-4.014, 4.257, 4.014], [-18.062, 2.838, 4.014], [0.0, 4.257, 4.014], [-14.048, 2.838, 4.014], [-16.055, 4.257, 4.014], [-10.034, 2.838, 4.014], [-12.041, 4.257, 4.014], [-6.021, 2.838, 4.014], [-8.028, 4.257, 4.014], [0.0, 0.0, 6.021], [-2.007, 1.419, 6.021], [-16.055, 0.0, 6.021], [-18.062, 1.419, 6.021], [-12.041, 0.0, 6.021], [-14.048, 1.419, 6.021], [-8.028, 0.0, 6.021], [-10.034, 1.419, 6.021], [-4.014, 0.0, 6.021], [-6.021, 1.419, 6.021], [-0.017, 4.217, 7.988], [-16.02, 4.193, 8.022], [-12.012, 4.248, 8.029], [-8.042, 4.273, 8.056], [-2.042, 2.906, 7.962], [-4.033, 4.32, 8.074], [-6.048, 2.878, 8.008], [-13.988, 2.835, 7.997], [-10.018, 2.808, 8.048], [-18.068, 2.833, 8.045], [-0.151, 5.664, 9.926], [-15.993, 5.695, 9.939], [-18.113, 1.205, 9.871], [-3.999, 5.884, 10.003], [-1.971, 1.635, 10.01], [-12.044, 5.586, 10.088], [-13.999, 1.451, 9.992], [-6.077, 1.491, 10.014], [-10.029, 1.305, 10.03], [-8.009, 5.588, 10.15], [-10.116, 2.384, 12.186], [-11.897, 4.178, 12.206], [-1.165, 2.354, 12.284], [-8.159, 4.122, 12.247], [-14.174, 2.389, 12.27], [-5.811, 2.409, 12.283], [-18.306, 1.245, 12.278], [-18.302, 3.844, 12.287], [-0.917, 5.174, 12.31], [-4.285, 5.249, 12.353], [-15.661, 5.304, 12.365], [-17.504, 5.332, 14.193], [-10.02, 4.032, 14.214], [-2.529, 5.331, 14.232], [-20.035, 3.87, 14.214], [0.01, 1.032, 14.229], [-12.472, 2.543, 14.287], [-7.529, 2.514, 14.28], [-4.99, 1.033, 14.295], [-15.003, 1.066, 14.313], [-15.012, 3.891, 14.305], [-4.971, 3.898, 14.318], [-17.51, 2.522, 14.34], [-7.511, 5.4, 14.329], [-12.47, 5.371, 14.337], [-9.972, 1.026, 14.316], [-2.633, 2.495, 14.336], [-0.84, 2.475, 15.698], [-18.38, 1.072, 15.711], [-0.816, 5.314, 15.721], [-10.844, 2.519, 15.721], [-5.858, 2.486, 15.74], [-13.361, 3.93, 15.737], [-18.377, 3.912, 15.737], [-8.338, 3.946, 15.737], [-13.357, 1.105, 15.751], [-15.856, 5.33, 15.749], [-5.852, 5.332, 15.767], [-3.347, 1.047, 15.762], [-15.857, 2.489, 15.764], [-3.347, 3.937, 15.771], [-10.887, 5.354, 15.777], [-8.339, 1.117, 15.77], [-20.039, 1.071, 16.442], [-20.047, 3.893, 16.445], [-17.534, 5.343, 16.452], [-2.484, 5.332, 16.461], [-10.001, 3.933, 16.459], [-12.508, 2.517, 16.461], [-7.496, 2.519, 16.463], [-5.006, 1.076, 16.49], [-17.523, 2.486, 16.485], [-2.473, 2.489, 16.47], [-15.015, 3.908, 16.477], [-15.009, 1.087, 16.485], [-5.01, 3.909, 16.492], [-10.0, 1.114, 16.465], [-7.495, 5.358, 16.481], [-12.529, 5.358, 16.484], [-5.846, 2.497, 17.99], [-5.839, 5.337, 17.996], [-3.332, 1.067, 17.99], [-0.82, 2.49, 17.966], [-3.335, 3.928, 17.984], [-0.818, 5.328, 17.941], [-18.384, 1.071, 17.971], [-15.858, 2.5, 18.011], [-18.383, 3.923, 17.955], [-15.878, 5.338, 17.962], [-13.357, 1.096, 18.004], [-10.844, 2.513, 17.972], [-13.36, 3.925, 17.988], [-10.857, 5.344, 17.983], [-8.344, 1.1, 18.007], [-8.354, 3.931, 17.97], [-7.506, 2.508, 19.524], [-7.501, 5.346, 19.526], [-4.993, 1.08, 19.528], [-2.487, 2.496, 19.511], [-4.994, 3.919, 19.528], [-2.487, 5.336, 19.519], [-20.046, 1.077, 19.504], [-17.532, 2.499, 19.512], [-20.046, 3.913, 19.504], [-17.537, 5.339, 19.514], [-15.022, 1.085, 19.526], [-12.514, 2.511, 19.527], [-15.024, 3.922, 19.523], [-12.517, 5.346, 19.527], [-10.007, 1.089, 19.523], [-10.011, 3.928, 19.527], [-5.843, 2.501, 20.226], [-5.842, 5.338, 20.23], [-3.332, 1.08, 20.223], [-0.824, 2.497, 20.203], [-3.332, 3.918, 20.219], [-0.823, 5.335, 20.192], [-18.386, 1.082, 20.208], [-15.875, 2.504, 20.232], [-18.385, 3.918, 20.201], [-15.878, 5.34, 20.212], [-13.365, 1.087, 20.232], [-10.857, 2.507, 20.22], [-13.367, 3.927, 20.227], [-10.858, 5.346, 20.228], [-8.35, 1.086, 20.235], [-8.351, 3.93, 20.219], [-7.513, 2.512, 21.741], [-7.505, 5.337, 21.741], [-4.994, 1.082, 21.738], [-2.487, 2.501, 21.732], [-4.998, 3.919, 21.738], [-2.478, 5.338, 21.734], [-20.049, 1.077, 21.725], [-17.541, 2.504, 21.731], [-20.047, 3.922, 21.726], [-17.542, 5.338, 21.732], [-15.031, 1.077, 21.738], [-12.516, 2.507, 21.742], [-15.033, 3.929, 21.738], [-12.526, 5.341, 21.742], [-10.014, 1.091, 21.742], [-10.009, 3.922, 21.742], [-5.842, 2.502, 23.25], [-5.84, 5.338, 23.247], [-3.333, 1.084, 23.247], [-0.824, 2.5, 23.236], [-3.332, 3.918, 23.25], [-0.824, 5.338, 23.244], [-18.387, 1.084, 23.244], [-15.877, 2.502, 23.243], [-18.386, 3.92, 23.252], [-15.879, 5.338, 23.26], [-13.367, 1.085, 23.249], [-10.858, 2.504, 23.264], [-13.369, 3.925, 23.255], [-10.859, 5.343, 23.256], [-8.349, 1.085, 23.247], [-8.35, 3.929, 23.263], [-7.505, 2.505, 23.957], [-7.498, 5.344, 23.955], [-4.992, 1.079, 23.95], [-2.485, 2.501, 23.951], [-4.992, 3.919, 23.949], [-2.487, 5.339, 23.938], [-20.047, 1.082, 23.945], [-17.536, 2.501, 23.95], [-20.05, 3.919, 23.94], [-17.541, 5.341, 23.945], [-15.026, 1.083, 23.951], [-12.516, 2.508, 23.956], [-15.027, 3.92, 23.953], [-12.519, 5.343, 23.956], [-10.006, 1.085, 23.961], [-10.011, 3.925, 23.957], [-5.845, 2.498, 25.486], [-5.832, 5.336, 25.48], [-3.322, 1.078, 25.488], [-0.823, 2.502, 25.469], [-3.328, 3.928, 25.5], [-0.828, 5.338, 25.488], [-18.379, 1.076, 25.485], [-15.864, 2.498, 25.468], [-18.385, 3.928, 25.504], [-15.882, 5.336, 25.514], [-13.363, 1.091, 25.478], [-10.846, 2.506, 25.512], [-13.364, 3.92, 25.495], [-10.86, 5.338, 25.502], [-8.34, 1.094, 25.474], [-8.353, 3.927, 25.512]]}}], "notes_on_the_results": {"notes": ["the search could add or remove atoms at the chemical potentials given, as if from a reservoir, and the interface energy includes what that gained; had the two crystals been their only source, with pure elements left over, the same cells would give 3.66 J/m², or less if those elements reacted in turn"]}, "run_times": ["structure search with the learned potential PET-MAD, 3 runs (236 to 350 atoms): 1,940 to 2,041 s each on 16 vCPUs (AMD EPYC).", "r²SCAN relaxation in our DFT code (350 atoms): 420 s on 60 vCPUs (AMD EPYC).", "r²SCAN single point in our DFT code (350 atoms): 1,100 s on 60 vCPUs (AMD EPYC)."]}